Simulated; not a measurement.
{"formula": "BaNiF4", "space_group": "Cmc2_1", "property": "relaxed structure and ground state", "method": {"name": "PBE+D3", "program": "dft", "in_general": "The crystal is relaxed with density functional theory in a plane-wave PAW code, using PBE+D3, with spin. That is PBE, a GGA functional, with the D3(BJ) correction for dispersion forces. DFT starts from a learned potential's guess (PET-MAD or PET-OMat) where that lies near the starting structure, and from the starting structure too where the guess goes far. A few collinear magnetic orders are tried wherever a moment survives, and the relaxation keeps the starting symmetry unless such an order lowers it. All this is at 0 K, for perfectly ordered crystals, without zero-point energy, spin–orbit coupling or a Hubbard U."}, "structure": {"cell": {"a": 4.182, "b": 14.606, "c": 5.823}, "sites": [["Ba", "4a", 0, 0.1458, 0], ["Ni", "4a", 0, 0.4122, 0.0401], ["F", "4a", 0, 0.0814, 0.5446], ["F", "4a", 0, 0.3011, 0.2378], ["F", "4a", 0, 0.3338, 0.7652], ["F", "4a", 0, 0.4739, 0.3541]], "relaxed_in": "PBE+D3", "starting_structure": "a measured one from the Crystallography Open Database", "before_relaxation": {"space_group": "Cmc2_1", "cell": {"a": 4.159, "b": 14.492, "c": 5.808}, "sites": [["Ba", "4a", 0, 0.1458, 0], ["Ni", "4a", 0, 0.4122, 0.0363], ["F", "4a", 0, 0.0798, 0.5411], ["F", "4a", 0, 0.302, 0.2384], ["F", "4a", 0, 0.3329, 0.7665], ["F", "4a", 0, 0.4757, 0.3497]]}}, "values": {"volume_Å3_per_atom": 14.82, "density_g_per_cm3": 5.08, "formation_energy_eV_per_atom": -2.832, "band_gap_eV": 1.63, "least_direct_gap_eV": 1.63, "magnetic_order": "antiferromagnetic", "net_spin_moment_μB_per_formula_unit": 0.0, "largest_atomic_spin_moment_μB": 1.58}, "measured": ["Measured at an unlisted temperature: a = 4.159 Å, b = 14.492 Å and c = 5.808 Å (Kim et al., Journal of the American Chemical Society, 2010; COD 4103705). The relaxed volume is 1.6% larger. In the measured cell, the relaxed fractional coordinates put every atom within 0.04 Å of its measured place."], "notes_on_the_results": {"notes": ["Relaxed BaNiF₄: space group Cmc2_1, 12 atoms in the primitive cell, 14.82 Å³ per atom, 5.08 g/cm³", "Neighbours: Ba has 11 F at 2.62 to 3.33 Å [2 more F at 3.86 Å]. Ni has 6 F at 1.97 to 2.09 Å [NiF₆ octahedron, angles 81 to 97°]. F1 has 2 Ni at 2.09 Å (175° apart) and 3 Ba (1 at 2.81, 1 at 3.31 and 1 at 3.33 Å). F2 has 1 Ni at 1.99 Å and 3 Ba (1 at 2.66 and 2 at 2.70 Å). F3 has 1 Ni at 1.97 Å and 3 Ba (2 at 2.62 and 1 at 3.07 Å). F4 has 2 Ni at 1.99 and 2.04 Å (149° apart) and 2 Ba at 2.85 Å. The shortest Ba–Ni distance is 3.50 Å and Ni–Ni 3.88 Å.", "Formation energy: −2.832 eV per atom, from bcc Ba (space group Im-3m), ferromagnetic fcc Ni (space group Fm-3m) and F₂ molecules.", "Magnetism: antiferromagnetic, with no net moment. Spins are opposed in all of the Ni–Ni pairs at 3.88 Å and in all at 4.18 Å. The spins form alternating (112) layers, 2.4 Å apart. The pairs that F bridges at over 140° are Ni–F–Ni at 3.88 Å (149°) and 4.18 Å (175°), all opposed. The moments within atomic spheres, whose radii are about 0.4 of each atom's shortest bond and so grow with it, are Ni ±1.58, F2 ±0.05, F3 ±0.05 μB.", "This is the lowest state found from nine collinear starts. On the structure relaxed from parallel spins, rougher runs with fewer k-points give the states these energies in meV per Ni, by the share of Ni–Ni pairs that are opposed: this order (all at 3.88 Å, all at 4.19 Å and half at 5.96 Å), −74; half at 3.88 Å, all at 4.19 Å and half at 5.96 Å, −64; none at 3.88 Å, all at 4.19 Å and half at 5.96 Å, −54; all at 3.88 Å, none at 4.19 Å and none at 5.96 Å, −23; parallel, 0. With each relaxed and with the full k-points, this state lies 80 meV per Ni below parallel spins. The list leaves out further states, from −23 up.", "Band gap (PBE+D3): 1.63 eV, direct. That is in the zone of the magnetic cell, which is twice as large as the crystal's primitive cell and folds its bands."]}, "run_times": {"this_calculation": ["PBE+D3 single point, 13 runs: from 7 s (12 atoms, 36 k-points, light settings) to 43 s (12 atoms, 216 k-points, spin-polarised) on 4 vCPUs, summing to 4.0 min.", "PBE+D3 single point (24 atoms, 120 k-points, spin-polarised): 73 s on 16 vCPUs (Intel Xeon).", "PBE+D3 relaxation (12 atoms, 48 k-points, spin-polarised, 6 steps): 21 s on 4 vCPUs (AMD EPYC).", "PBE+D3 relaxation (24 atoms, 24 k-points, spin-polarised, 6 steps): 12 s on 16 vCPUs (Intel Xeon).", "PBE+D3 single point with band energies, 2 runs (24 atoms, 120 k-points, spin-polarised): 43 s (bands at 47 k-points) and 51 s (bands at 85 k-points) on 16 vCPUs.", "s-dftd3, D3 dispersion energies at several volumes (12 atoms): 1 s on 4 vCPUs (Intel Xeon).", "Together these used 65 vCPU-minutes."]}}